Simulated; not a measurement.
{"formula": "Ca3Ni2Zn2As4", "space_group": "P-3m1", "property": "magnetic moments under pressure", "method": {"name": "r²SCAN, from cells of slightly less and more volume with the shape and atoms relaxed, at 0 K", "program": "dft", "known_error": "In our tests of r²SCAN on three strongly magnetic metals, the net moment's fall with pressure was within 12% of the measured one in two of them, but three times too small in YFe₂, and in 29 crystals whose d ln m/d ln V was 1 or more, another meta-GGA found no magnetic order in half, and typically differed by a factor of two in the rest."}, "caution": "The crystal's structure or ground state is in some doubt; see the notes after the results.", "structure": {"cell": {"a": 4.053, "c": 15.365}, "sites": [["Ca", "1a", 0, 0, 0], ["Ca", "2c", 0, 0, 0.2691], ["Ni", "2d", "1/3", "2/3", 0.1351], ["Zn", "2d", "1/3", "2/3", 0.5588], ["As", "2d", "1/3", "2/3", 0.3893], ["As", "2d", "1/3", "2/3", 0.8649]], "relaxed_in": "r²SCAN", "starting_structure": "a calculated one from the Alexandria database"}, "values": {"log_moment_slope_with_log_volume": 0.19, "hydrostatic_bulk_modulus_GPa": 72.1}, "ground_state": {"method": "r²SCAN", "program": "dft", "energy_above_hull_meV_per_atom": 45, "magnetic_order": "ferromagnetic", "kind_of_order_is_decided_in_this_method": false}, "notes_on_the_results": {"notes": ["With 2% less and more volume (steps of 0.02 in ln V), and the shape and atoms relaxed, in the same magnetic order, the pressure changes by +1.50 and −1.38 GPa, which is a bulk modulus of 72.1 GPa. Each 1% of volume changes a by 0.25% and c by 0.50%.", "The integral of the spin density's size, which is 0.06 μB per atom, changes by −0.37% when squeezed and by +0.40% when stretched, so d ln m/d ln V is 0.19. The net moment changes by 0.000 and +0.001 μB per formula unit.", "The remaining notes are on the crystal's structure and ground state.", "The magnetic order is undecided, since the lowest states are too close to rank with confidence. DFT often gives a metal weak moments that the real one lacks, so this one's may not be real."]}, "run_times": {"this_property": ["r²SCAN relaxation in a fixed cell, 5 runs (11 atoms, 576 k-points, spin-polarised): from 15 s (2 steps) to 49 s (4 steps) on 16 vCPUs, summing to 2.4 min."]}}